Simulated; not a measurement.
{"film": "PtSi", "face": "PtSi(011)", "precursor": "Pt(PF3)4", "co_reactants": ["SiH3Cl"], "about": "A calculated cycle of thermal atomic layer deposition (ALD), in growth on one face of the film itself, so it says nothing of nucleation on another material. Its values are calculated, and use a measurement only where they say so. The precursor and the process may never have been tried, and volatility wasn't calculated. * marks an adsorbed species, (g) a gas and (s) a solid. Formulas show which atoms are joined, and no multiple bonds.", "caveat": "In rev-vdW-DF2's tests of this slab with Cl, CO and an adatom, a finer k-mesh than the energies' moved an energy of adsorption by up to 0.02 eV (1.4%), and more held layers by 0.11 eV (9.7%), where the percentages are of those energies' mean size.", "series": ["Thermal ALD on PtSi(011) with SiH3Cl, in which the metal's precursor changes", "Thermal ALD on PtSi(011) from Pt(PF3)4, in which the co-reactant changes", "Thermal ALD from Pt(PF3)4 and SiH3Cl, in which the film or its face changes"], "conditions": "Pt(PF3)4 at 10 Pa for 2 s, then SiH3Cl at 100 Pa for 10 s, each followed by 5 s in vacuum.", "method": {"slab": "The slab was cut from the crystal at rev-vdW-DF2's lattice (a = 5.657, b = 3.626, c = 5.967 Å), and is 8.2 Å thick, with its lowest 50% of atoms held and Si outermost. In rev-vdW-DF2 it had the lowest surface energy of 37 endings of 9 low-index faces that aren't polar, each in its smallest cell, at chemical potentials midway between those of the film's equilibria with its two neighbouring solids.", "dft": "Plane-wave PAW DFT in our DFT code. Each adsorbed fragment and each step was calculated alone on a slab about 11 to 14 Å wide. Learned potentials proposed poses and paths, and rev-vdW-DF2 gave the structures and the adsorbates' harmonic vibrations. r²SCAN+rVV10, optB88-vdW and RPBE are single points on those. optB88-vdW is close kin to rev-vdW-DF2, so their agreement shows little. RPBE has no dispersion, and can leave a molecule unbound on those structures, which acts as a false barrier to its landing, so its kinetics means little for bulky precursors.", "network": "The steps were listed by rule: the loss of each ligand, the scissions of small fragments, chosen transfers of H and of ligands, and the ways to volatile products. A step outside that list may be faster. A metal complex or silane that any of our cycles doses is taken only in the pose in which it lands, even where a step makes it on the face. Some have a form that is lower by 0.2 to about 2 eV, so such a step can be far too slow.", "rates": "Harmonic transition-state theory, on the adsorbates' own modes less a saddle's lowest, with those under 50 cm⁻¹ raised to that, and ideal gases with their full entropy. There's no tunnelling, and equivalent paths count once. Diffusion and a molecule's landing in its adsorbed state are assumed to have no barrier. An atom joins or leaves a solid, with no barrier, as a bare adatom. On a flat face a lone one usually lies well above the solid, so the last ligand may leave more easily at a real step or island. A metal atom can also do so with one of the face's O, as at a kink, and in a further run with one halogen. Either can give etching, which may or may not be real. Where DFT's layers of a compound film's own elements, or of Al or Zn, gather into islands, atoms also pass straight between those and the solids, which can speed etching as well as growth, though a step's values are a lone adatom's. Other atoms first have to leave theirs.", "simulation": "Our own mean-field rate equations, with 15 sites a nm² and nothing fitted to measurements, ran from the clean face for up to 100 cycles. Residues can go on building up for thousands, so even a growth that isn't marked as still changing may later fall, or stop. By-products never return, one with a metal, Si or B but no C or H leaves no faster than its vapour pressure in that functional allows (where it isn't also a reactant, and the calculated solids and 100 Pa of O2 can make it up; RPBE's is often many powers of ten above the others', and can give false etching), and the face keeps its structure. In a cycle, residues stay on top and block the face, and a solid that their chemical potentials favour is only noted. The precursor was also run by itself, on the steps that all its cycles on this face share, and once more with its metal's carbides, nitrides, oxides and phosphides free to grow and one atomic layer of the film within reach. Any carbon of its own can also become graphite, with no barrier, in a third such run, and in no other. In those three its own O, and its N except on a nitride, are crowded as its other fragments are. No other solid has a surface of its own, so the model can miss the growth of an oxide that ends a real window. The cycles ended sooner only where they repeated exactly, or were very slow to integrate. Any others are marked as still changing if their deposit varied by over 5% plus 0.005 atoms a nm² in the last 30, unless they swing. A swing's mean can depend on the time steps. The metal and each calculated compound of the film's two elements can grow, with no barrier to nucleation or to mixing, though a bare metal atom reaches a compound only through its pure solid, and one atomic layer of the earlier film can react in each cycle, or in the whole of a reactant's run by itself. Many windows rest on that depth. Pt2Si3 is left out, as it's unstable to PtSi and Si at 300 °C in all four functionals. Si or B that nothing takes up stays adsorbed, so its dose limits itself by assumption. Bare foreign adatoms that are under 1e-20 a site name no solid, unless the face also holds islands of them, or bare carbon chains. A gas whose solids weren't calculated is assumed to have another halide's vapour pressure: PtCl2 takes PtI2's. In rev-vdW-DF2 at 300 °C, 37 pairs of one metal's like chlorides, bromides and iodides, of which at least one was under 100 Pa, differed by a mean 0.8 powers of ten (6% of the free energy of vaporisation), and Mo's and Rh's fluorides by up to 4.", "crowding": "A fragment's binding weakens as in DFT's layers of it, or of one with the same two or more atoms other than H, and steeply beyond the densest, which a small cell can make too sharp for a large ligand. Any other, and NH3, is raised by the layer's spreading pressure times its van der Waals footprint, and if it's volatile by at most its binding. Any attraction in DFT's layers is left out, unless single atoms gather into islands. A gas with a calculated vapour pressure counts as volatile above 1e-4 Pa, a sharp switch that can itself start or stop the growth. Only this cycle's own layers lend their curves, so another cycle on this face may crowd the same fragment differently. A molecule that may lie on top of the layer takes almost no room, so one that evaporates slowly can pile up past a layer. A metal complex's saddle is raised as its reactants are, and any other by the mean of its two sides. There are no hydrogen bonds between unlike species, so NH3 and H2O are hindered too much. In 5678 of our rev-vdW-DF2 calculations of a fragment or a saddle in a layer of another, made after this rule was chosen, the mean rise was 0.52 eV, and 0.80 eV by this rule, whose mean error was 0.50 eV (77% of the rises' mean size). 40% of those layers were of O, CO, Cl or F, and 75% on pure metals. A full layer can jam, since a step's products need their whole size in it, which can give a false lack of growth. Growth can be very sensitive to those sizes: making one residue 7% smaller cut one cycle's a hundredfold, and giving fragments that differ only in H their own sizes, in place of one, moved some onsets by over 200 K, in several functionals alike. The model also assumes that H crowds only H, that bare metal atoms crowd only each other, that a co-reactant's own O, N, halogen, Si, B, Al or Zn species crowd only each other (but for O beside a halide or oxide precursor), and that all the rest crowd each other. In DFT's layers those groups do crowd each other. The assumption stands in for a real layer's defects and for reactions on top of it, so the groups' amounts can add up to more than a real face holds. One further run has a single group."}, "checks_against_measurements": ["This model missed our pass mark against published processes (70% of each outcome right, and temperatures within 50 K, better than guessing their median and 75% in order). So did an earlier version, whose cases guided its changes. It ran at its own doses, on flat faces, and is fitted to no case, but wasn't built blind to any. Growth counted, self-limited or not, at any temperature that the paper tried, unless one foreign solid stayed favoured. The figures are rev-vdW-DF2's. Its new cases are too few for a pass. Of 6 processes that grew the metal, it grew it in 3, but all of those are just old cases with one more dose. In 6 that grew an oxide or a nitride, it grew no metal, but nothing else either. For 7 precursors, its temperatures of decomposition were a mean 219 K from the published ones (42% of the absolute temperature; +162 K with its sign), or 120 K (23%; +40 K) if their carbon can become graphite, against 85 K for guessing their median. Many of the published ones are only upper bounds, and one is disputed. On the old cases, which are no test of the changes, it grew the metal in 19 of the 24 that did (RPBE in 4, and rev-vdW-DF2 in 2 if every adsorbate crowds every other), and wrongly in 3 of the 11 that didn't. It was off by 78 K (16%; +58 K) in 18 lowest reported temperatures of growth, against 47 K for guessing, and by 267 K (50%; +255 K) in 8 of decomposition, or 126 K (24%; +37 K) with graphite, against 86 K. Temperatures outside 50 to 650 °C count as those ends, and without graphite 9 of the 15 precursors didn't decompose below 650 °C. Most of the processes that grew the metal burn the ligands of Ru, Rh or Ir, and none confirms the model's growth from a chloride, or of a silicide or an aluminide.", "Against the tabulated enthalpies of 26 whole reactions of 12 precursors (halides, carbonyls and RuO₄), for each molecule of precursor, the mean absolute error was 1.57 eV (47% of the mean size) in rev-vdW-DF2, 1.59 (47%) in r²SCAN+rVV10, 1.94 (57%) in optB88-vdW and 1.76 (52%) in RPBE. Every one was too far uphill in every method, so the methods' spread doesn't show this error. VASP repeated three of them in all but RPBE, and was a further 0.05 to 0.36 eV uphill (2% to 13% of the error). In rev-vdW-DF2, 93 differences between them of over 0.3 eV (5.1 on average) were 15% off, and 95% had the right sign. So rev-vdW-DF2 missed our pass mark (0.5 eV and 15%). For 3 that burn two precursors' ligands, the mean absolute error was 5.53 eV (8.9% of the mean size) in rev-vdW-DF2, 4.46 (7.1%) in r²SCAN+rVV10, 5.67 (9.1%) in optB88-vdW and 4.88 (7.8%) in RPBE. So rev-vdW-DF2 missed our pass mark (the same).", "Against 15 barriers of small molecules on Ru, Rh, Ir and NiAl, derived from measurements (three are those of functionals that match molecular beams, one of them RPBE), the mean absolute error was 0.41 eV (46% of the mean size) in rev-vdW-DF2, 0.50 (55%) in r²SCAN+rVV10, 0.35 (39%) in optB88-vdW and 0.16 (18%) in RPBE. On average rev-vdW-DF2 put the 7 from the gas 0.56 eV (77%) too low, the 5 splittings on the surface 0.29 eV (31%) too low and the 3 recombinations 0.28 eV (22%) too high. In rev-vdW-DF2, 29 differences between them of over 0.2 eV (0.87 on average) were 58% off, and 86% had the right sign. So rev-vdW-DF2 missed our pass mark (0.2 eV and 25%, with differences under 50% off and 85% right in sign). RPBE met it. Trends between faces are barely tested. No measured case had a halogen, a precursor or a large ligand, or was on Mo or a silicide.", "Against 9 binding energies of H, O and small molecules on Ru, Rh and Ir, derived from measurements, the mean absolute error was 0.33 eV (29% of the mean size) in rev-vdW-DF2, 0.49 (43%) in r²SCAN+rVV10, 0.33 (29%) in optB88-vdW and 0.29 (25%) in RPBE. In rev-vdW-DF2, all of them were too strong. RPBE's error is mostly that of NH₃ and two alkanes, which it binds too weakly or not at all. In rev-vdW-DF2, 7 differences between them of over 0.2 eV (0.61 on average) were 25% off, and 100% had the right sign. So rev-vdW-DF2 missed our pass mark (0.2 eV and 25%, with differences under 50% off and 85% right in sign). Trends between faces are barely tested. No measured case had a halogen, a precursor or a large ligand, or was on Mo or a compound."], "this_network": {"fragments": 55, "steps": {"with a saddle": 62, "with no saddle on their lowest proposed path": 5, "dropped, since a fragment of theirs falls apart by itself": 2}, "layers": 11}, "how_steps_are_given": "Each functional's list is the reaction energy and the barrier (electronic, in eV), and log10 of the rate constant per second at 200, 300 and 400 °C. All are for the bare face, and count from reactants that lie apart, so crowding changes them. A rate is the constant times each reactant's coverage, and a landing's is for one site at its dose's pressure. The bonds and the prefactor are rev-vdW-DF2's, and the prefactor goes with the electronic barrier at 300 °C. The lists of fastest steps rank only scissions, chosen transfers and desorption, and not additions or most other reverse steps, which may be faster.", "cycle": {"simulation": "rev-vdW-DF2's at 225 °C", "its last cycle's balance for each Pt atom, to two figures, without traces but with side reactions, which an endless supply of gas can make huge": "Pt(PF3)4(g) + 2 SiH3Cl(g) → PtSi(s) + 4 PF3(g) + SiCl2(g) + 3.1 H2(g)", "route": "One closed route along that cycle's net flows, for one unit of PtSi. Others run beside it, so its net reaction needn't be the balance.", "net": {"reaction": "Pt(PF3)4(g) + 2 SiH3Cl(g) → PtSi(s) + 4 PF3(g) + SiCl2(g) + 3 H2(g)", "electronic energy, and free energy at 200, 300 and 400 °C with each gas at 1 bar, in eV": {"rev-vdW-DF2": [1.47, -2.3, -3.0, -3.69], "r²SCAN+rVV10": [2.63, -1.14, -1.84, -2.53], "optB88-vdW": [1.58, -2.19, -2.89, -3.58], "RPBE": [1.49, -2.28, -2.98, -3.67]}, "agreement": "The functionals agree on the sign at 300 °C, where they differ by up to 1.16 eV, or 43% of its mean size.", "by_other_methods": {"about": "Enthalpy at 298 K, partly from measurement. The gases and the solid's free atoms are in each method, in Gaussians, with rev-vdW-DF2's vibrations. The atoms condense by their elements' measured enthalpies of sublimation (CRC Handbook, 2000), and a compound forms from its elements in rev-vdW-DF2. It has no spin–orbit coupling, whose lowering of a heavy atom would put deposition further downhill. No rate or simulation uses it. Against the tabulated enthalpies of 12 reductions of gaseous halides and oxides by H₂, the mean absolute error was 0.46 eV (20% of the mean size) in ωB97M-V, 0.55 (23%) in ωB97M(2) and 0.35 (15%) in CCSD(T). So ωB97M-V missed our pass mark (0.5 eV and 15%). On the 26 reactions by which the slabs' methods were checked, the mean absolute error was 0.72 eV (21% of the mean size) in ωB97M-V, 0.85 (25%) in ωB97M(2) and 0.32 (9.4%) in CCSD(T). On the 3 that burn ligands, the mean absolute error was 1.68 eV (2.7% of the mean size) in ωB97M-V, 1.68 (2.7%) in ωB97M(2) and 0.32 (2.1%) in CCSD(T) (on the 1 that gave a value). No scored case had Rh or Ir.", "enthalpy_at_25_°C_eV": {"CCSD(T)": 1.57, "ωB97M-V": 1.32, "ωB97M(2)": 1.88}}}, "doses": [{"dose": "Pt(PF3)4", "sum": "Pt(PF3)4(g) → Pt(PF3)* + 3 PF3(g)", "steps": [{"step": "Pt(PF3)4(g) → Pt(PF3)4*", "rev-vdW-DF2": [-0.52, 0.0, 3.5, 3.4, 2.9], "r²SCAN+rVV10": [-0.66, 0.0, 3.5, 3.5, 3.5], "optB88-vdW": [-0.73, 0.0, 3.5, 3.5, 3.5], "RPBE": [0.27, 0.27, -4.2, -3.5, -2.9]}, {"step": "Pt(PF3)4* → Pt(PF3)3* + PF3*", "note": "Its top is the highest of several saddles.", "rev-vdW-DF2": [-0.8, 0.45, 7.6, 8.5, 9.0], "r²SCAN+rVV10": [-1.0, 0.34, 8.8, 9.4, 9.9], "optB88-vdW": [-0.74, 0.42, 7.9, 8.7, 9.3], "RPBE": [0.1, 1.14, 0.3, 2.4, 3.9], "bonds_at_the_saddle": "Pt–P 2.44 Å", "log10_prefactor": 12.4}, {"step": "Pt(PF3)3* → Pt(PF3)2* + PF3*", "rev-vdW-DF2": [-0.38, 0.36, 9.7, 10.4, 10.8], "r²SCAN+rVV10": [-0.52, 0.48, 8.4, 9.3, 9.9], "optB88-vdW": [-0.27, 0.34, 9.9, 10.5, 11.0], "RPBE": [-0.21, 0.34, 9.9, 10.5, 11.0], "bonds_at_the_saddle": "Pt–P 2.78 Å", "log10_prefactor": 13.5}, {"step": "Pt(PF3)2* → Pt(PF3)* + PF3*", "rev-vdW-DF2": [0.64, 0.89, 3.6, 5.3, 6.4], "r²SCAN+rVV10": [0.73, 1.08, 1.6, 3.6, 5.0], "optB88-vdW": [0.64, 0.85, 4.0, 5.6, 6.7], "RPBE": [0.62, 0.93, 3.2, 4.9, 6.1], "bonds_at_the_saddle": "Pt–P 3.22 Å", "log10_prefactor": 13.1}, {"step": "PF3* → PF3(g)", "times": "3", "rev-vdW-DF2": [0.45, 0.45, 12.8, 13.1, 13.1], "r²SCAN+rVV10": [0.71, 0.71, 9.9, 11.0, 11.8], "optB88-vdW": [0.45, 0.45, 12.7, 13.1, 13.1], "RPBE": [-0.21, 0.0, 13.0, 13.1, 13.1], "log10_prefactor": 17.0}]}, {"dose": "SiH3Cl", "sum": "Pt(PF3)* + 2 SiH3Cl(g) → PtSi(s) + PF3(g) + SiCl2(g) + 3 H2(g)", "steps": [{"step": "Pt(PF3)* → Pt* + PF3*", "rev-vdW-DF2": [1.43, 1.55, -2.6, 0.3, 2.3], "r²SCAN+rVV10": [1.61, 1.87, -6.1, -2.6, -0.2], "optB88-vdW": [1.4, 1.48, -2.0, 0.7, 2.6], "RPBE": [2.0, 2.0, -8.3, -4.5, -1.9], "bonds_at_the_saddle": "Pt–P 3.18 Å", "log10_prefactor": 13.8}, {"step": "PF3* → PF3(g)", "values": "as above"}, {"step": "SiH3Cl(g) → SiH3Cl*", "times": "2", "rev-vdW-DF2": [-0.32, 0.0, 5.0, 5.0, 4.9], "r²SCAN+rVV10": [-0.35, 0.0, 5.0, 5.0, 4.9], "optB88-vdW": [-0.4, 0.0, 5.0, 5.0, 4.9], "RPBE": [0.19, 0.19, 0.5, 1.1, 1.6]}, {"step": "SiH3Cl* → SiH2Cl* + H*", "times": "2", "rev-vdW-DF2": [-1.31, 0.33, 8.6, 9.1, 9.5], "r²SCAN+rVV10": [-1.59, 0.29, 9.1, 9.5, 9.8], "optB88-vdW": [-1.24, 0.4, 7.9, 8.5, 8.9], "RPBE": [-1.35, 0.37, 8.2, 8.8, 9.2], "bonds_at_the_saddle": "Si–H 1.63 Å", "log10_prefactor": 12.0}, {"step": "SiH2Cl* → SiHCl* + H*", "times": "2", "rev-vdW-DF2": [-0.33, 0.5, 7.1, 8.0, 8.6], "r²SCAN+rVV10": [-0.35, 0.54, 6.7, 7.6, 8.3], "optB88-vdW": [-0.27, 0.58, 6.3, 7.3, 8.0], "RPBE": [-0.17, 0.69, 5.1, 6.3, 7.2], "bonds_at_the_saddle": "Si–H 2.02 Å", "log10_prefactor": 12.4}, {"step": "SiHCl* → SiCl* + H*", "times": "2", "rev-vdW-DF2": [-0.47, 0.46, 8.9, 9.7, 10.3], "r²SCAN+rVV10": [-0.59, 0.41, 9.5, 10.2, 10.7], "optB88-vdW": [-0.42, 0.52, 8.3, 9.2, 9.8], "RPBE": [-0.47, 0.47, 8.9, 9.7, 10.2], "bonds_at_the_saddle": "Si–H 1.96 Å", "log10_prefactor": 13.8}, {"step": "SiCl* → Cl* + Si*", "rev-vdW-DF2": [-0.25, 0.35, 8.9, 9.5, 10.0], "r²SCAN+rVV10": [-0.47, 0.43, 8.0, 8.8, 9.3], "optB88-vdW": [-0.22, 0.36, 8.8, 9.4, 9.9], "RPBE": [-0.34, 0.45, 7.8, 8.6, 9.2], "bonds_at_the_saddle": "Si–Cl 2.35 Å", "log10_prefactor": 12.6}, {"step": "SiCl* + Cl* → SiCl2*", "rev-vdW-DF2": [0.47, 0.84, 3.8, 5.4, 6.5], "r²SCAN+rVV10": [0.6, 0.95, 2.7, 4.4, 5.6], "optB88-vdW": [0.43, 0.85, 3.8, 5.3, 6.4], "RPBE": [0.52, 0.99, 2.2, 4.0, 5.3], "bonds_at_the_saddle": "Si–Cl 3.04 Å", "log10_prefactor": 12.8}, {"step": "SiCl2* → SiCl2(g)", "rev-vdW-DF2": [2.11, 2.11, -4.5, -0.8, 1.8], "r²SCAN+rVV10": [2.44, 2.44, -7.9, -3.6, -0.6], "optB88-vdW": [2.11, 2.11, -4.5, -0.8, 1.8], "RPBE": [1.39, 1.39, 3.2, 5.6, 7.2], "log10_prefactor": 17.8}, {"step": "2 H* → H2*", "times": "3", "rev-vdW-DF2": [1.23, 1.66, -3.5, -0.6, 1.4], "r²SCAN+rVV10": [1.59, 1.9, -6.1, -2.7, -0.3], "optB88-vdW": [1.2, 1.7, -4.0, -1.0, 1.1], "RPBE": [1.2, 1.7, -3.9, -0.9, 1.2], "bonds_at_the_saddle": "H–H 0.98 Å", "log10_prefactor": 14.0}, {"step": "H2* → H2(g)", "times": "3", "rev-vdW-DF2": [0.05, 0.05, 11.8, 11.7, 11.6], "r²SCAN+rVV10": [0.05, 0.05, 11.8, 11.8, 11.7], "optB88-vdW": [0.07, 0.07, 11.6, 11.5, 11.5], "RPBE": [-0.01, 0.0, 12.4, 12.3, 12.1], "log10_prefactor": 12.2}, {"step": "Pt* → Pt(s)", "reaction_energy_eV": {"rev-vdW-DF2": -0.51, "r²SCAN+rVV10": -0.51, "optB88-vdW": -0.49, "RPBE": -0.42}}, {"step": "Pt(s) + Si* → PtSi(s)", "reaction_energy_eV": {"rev-vdW-DF2": -1.54, "r²SCAN+rVV10": -1.6, "optB88-vdW": -1.52, "RPBE": -1.53}}]}]}, "competing_reactions": {"fastest_steps_of_each_reactant_and_ligand": {"Pt(PF3)4*": [{"step": "Pt(PF3)4* → Pt(PF3)4(g)", "rev-vdW-DF2": [0.52, 0.52, 12.4, 13.1, 13.1], "r²SCAN+rVV10": [0.66, 0.66, 10.9, 12.0, 12.6], "optB88-vdW": [0.73, 0.73, 10.1, 11.3, 12.1], "RPBE": [-0.27, 0.0, 13.0, 13.1, 13.1], "log10_prefactor": 17.6}, {"step": "Pt(PF3)4* → Pt(PF3)3* + PF3*", "values": "as above"}], "SiH3Cl*": [{"step": "SiH3Cl* → SiH3Cl(g)", "rev-vdW-DF2": [0.32, 0.32, 12.1, 12.5, 12.7], "r²SCAN+rVV10": [0.35, 0.35, 11.8, 12.2, 12.5], "optB88-vdW": [0.4, 0.4, 11.2, 11.8, 12.1], "RPBE": [-0.19, 0.0, 13.0, 13.1, 13.1], "log10_prefactor": 15.3}, {"step": "SiH3Cl* → SiH2Cl* + H*", "values": "as above"}, {"step": "SiH3Cl* → SiH3* + Cl*", "rev-vdW-DF2": [-1.37, 0.43, 7.3, 8.1, 8.6], "r²SCAN+rVV10": [-1.64, 0.42, 7.5, 8.2, 8.7], "optB88-vdW": [-1.31, 0.51, 6.5, 7.4, 8.0], "RPBE": [-1.38, 0.7, 4.5, 5.7, 6.6], "bonds_at_the_saddle": "Si–Cl 2.40 Å", "log10_prefactor": 11.9}], "PF3*": [{"step": "PF3* → PF3(g)", "values": "as above"}, {"step": "PF3* → PF2* + F*", "rev-vdW-DF2": [-1.29, 0.72, 6.5, 7.8, 8.7], "r²SCAN+rVV10": [-1.45, 0.92, 4.4, 6.0, 7.2], "optB88-vdW": [-1.25, 0.7, 6.8, 8.0, 8.9], "RPBE": [-1.57, 0.63, 7.5, 8.6, 9.4], "bonds_at_the_saddle": "F–P 1.85 Å", "log10_prefactor": 14.1}]}, "the_precursor_alone": {"about": "One dose and purge of the precursor on the clean face at 400 °C, in rev-vdW-DF2's simulation.", "gases_given_off_less_taken_up_per_nm2": {"PF3(g)": 8.0, "Pt(PF3)4(g)": -2.0}, "left_on_each_nm2": {}, "one_of_its_routes": "5 PtSi(s) + Pt(PF3)4(g) → Pt6Si5(s) + 4 PF3(g)", "steps": [{"step": "Pt(PF3)4(g) → Pt(PF3)4*", "values": "as above"}, {"step": "Pt(PF3)4* → Pt(PF3)3* + PF3*", "values": "as above"}, {"step": "Pt(PF3)3* → Pt(PF3)2* + PF3*", "values": "as above"}, {"step": "Pt(PF3)2* → Pt(PF3)* + PF3*", "values": "as above"}, {"step": "Pt(PF3)* → Pt* + PF3*", "values": "as above"}, {"step": "PF3* → PF3(g)", "times": "4", "values": "as above"}, {"step": "Pt* → Pt(s)", "values": "as above"}, {"step": "6 PtSi(s) → Pt6Si5(s) + Si*", "reaction_energy_eV": {"rev-vdW-DF2": 0.8, "r²SCAN+rVV10": 0.7, "optB88-vdW": 0.73, "RPBE": 0.7}}, {"step": "Pt(s) + Si* → PtSi(s)", "values": "as above"}]}, "by_thermodynamics": {"about": "Each reactant's most favourable overall reaction by itself or with the film, whatever its rate, among the calculated solids and this network's gases, by rev-vdW-DF2's free energy at 300 °C.", "Pt(PF3)4": {"reaction": "5 PtSi(s) + Pt(PF3)4(g) → 2 Pt2Si(s) + 2 PtP2(s) + 3 SiF4(g)", "electronic energy, and free energy at 200, 300 and 400 °C with each gas at 1 bar, in eV": {"rev-vdW-DF2": [-10.28, -11.28, -11.47, -11.65], "r²SCAN+rVV10": [-10.92, -11.92, -12.11, -12.29], "optB88-vdW": [-10.7, -11.71, -11.89, -12.07], "RPBE": [-9.52, -10.53, -10.71, -10.89]}, "agreement": "The functionals agree on the sign at 300 °C, where they differ by up to 1.40 eV, or 12% of its mean size."}, "SiH3Cl": {"reaction": "SiH3Cl(g) → 3/4 Si(s) + 1/4 SiCl4(g) + 3/2 H2(g)", "electronic energy, and free energy at 200, 300 and 400 °C with each gas at 1 bar, in eV": {"rev-vdW-DF2": [-0.21, -0.53, -0.59, -0.65], "r²SCAN+rVV10": [-0.18, -0.5, -0.56, -0.62], "optB88-vdW": [-0.17, -0.5, -0.56, -0.62], "RPBE": [-0.01, -0.33, -0.39, -0.45]}, "agreement": "The functionals agree on the sign at 300 °C, where they differ by up to 0.20 eV, or 38% of its mean size."}}, "decomposition_in_the_gas": {"method": "Single points in Gaussian bases in our DFT code, on PBE0-D3(BJ) structures, for the single steps that a search with the learned potential OrbMol-v2 found likeliest. Saddles have transition-state theory's rates, and bonds that break without one a ceiling, from rejoining at every collision. The rates are for 10 Pa of the vapour in 100 Pa of N2, and are forward ones alone, so less is lost where the products rejoin. Surfaces, chains and routes of several steps aren't counted, and can be far faster. Against 5 measured rates of silanes' and aluminium alkyls' eliminations at high pressure, the rates were off by a mean factor of 18.1 in ωB97M-V, 19.8 in PBE0-D3(BJ) and 86.0 in r²SCAN-D4. As free-energy barriers, in ωB97M-V, 8 differences between them of over 0.2 eV (0.68 on average) were 29% off, and 100% had the right sign. So ωB97M-V missed our pass mark (tenfold, with differences under 50% off and 85% right in sign). No transition metal's rate was checked, nor the slowing at low pressure. These rates aren't in the simulation.", "Pt(PF3)4": {"fastest_at_400_°C": "Pt(PF3)4 → Pt(PF3)3 + PF3", "log10 of a ceiling on the calculated channels' forward rate per second at 200, 300 and 400 °C": {"ωB97M-V": [6.3, 6.7, 6.8], "PBE0-D3(BJ)": [6.0, 6.6, 6.7], "r²SCAN-D4": [5.8, 6.5, 6.7], "ωB97M(2)": [6.0, 6.6, 6.7], "CCSD(T)": [6.3, 6.7, 6.8]}}, "SiH3Cl": {"fastest_at_400_°C": "SiH3Cl → SiHCl + H2", "log10 of the calculated channels' forward rate per second at 200, 300 and 400 °C": {"ωB97M-V": [-16.1, -11.2, -7.7], "PBE0-D3(BJ)": [-14.9, -10.2, -6.9], "r²SCAN-D4": [-14.4, -9.8, -6.6], "ωB97M(2)": [-17.2, -12.1, -8.5], "CCSD(T)": [-16.5, -11.5, -8.0]}}}}, "simulated_growth": {"about": "Simulated every 25 °C. Growth is the metal's atoms a nm² in the last cycle, and counts from 0.15. It's unlimited, as in chemical vapour deposition, if it's over 30 or if a dose of the precursor by itself still deposits over a quarter as much after 200 to 1,900 s of it, on the shared steps, which lack any traps or routes that this cycle's add. That deposit may then still be changing, by tenfold or more. What one reactant deposits otherwise is named at about that share, and etching is a net loss of the metal. Such rates assume an endless supply of gas. Self-limited growth needn't be saturated, since the cycle may clear the residues that stop a reactant by itself. A window is where growth is self-limited, the metal's share of the deposit is within 9 at.% of the film's, the precursor doesn't go on depositing with its residues, and no foreign solid is named. One is named only if it's favoured at the end of every dose (in unlimited growth, of the precursor's), among the elements and the incomplete set of compounds, nearly all binary, that were calculated. The face also has to hold over one atom a nm² of each of its foreign elements, even if only in whole ligands, so a solid may be favoured within a window too. Of several, the one that gains most for each of its atoms is named, though another may be more stable. Where the cycles swing, and no solid passes that test in all of them, one that passes it in over half of them is named. Wherever growth passed those tests as self-limited, up to five cycles were also run with the precursor's dose 100 times as long, and likewise with that of any co-reactant with Al or Zn. The precursor's part of a deposit is its metal, and that co-reactant's is all the rest. Unless that part was then under 4.5 atoms a nm², or under 7.5 times the usual growth, whole runs followed with the dose 10 and 100 times as long, and one that swings gives its mean. A rise from one length to the next is steep if each usual dose's length adds over 0.15 atoms a nm², and over a quarter of the usual growth. Growth doesn't count as self-limited where that part passes 45 atoms a nm² (80 for the precursor on a metal, with a co-reactant of Si or B, or with one of Al or Zn where the precursor alone deposits under 0.15) with or after a steep rise, even if it then levels off. Where the hundredfold dose gave under 45, but over 13.5 and over 22.5 times the usual growth, a dose 1,000 times as long was run too, which counts only if its own rise is steep. All those runs start from the clean face, which a longer dose can poison sooner, so a rise can be missed. The amounts are given up to 400 °C, and not for the further runs. All four functionals put every checked deposition from a halide, a carbonyl or RuO4 too far uphill, by about half of its enthalpy's mean size, so a lack of growth, or etching, may be false even where they agree.", "doubt": "Any metal from the precursor by itself grows at this compound face's rates, though it would soon cover the face, so such growth may be false. Growth counts as self-limited at 525 to 650 °C in rev-vdW-DF2; 500 to 650 °C in r²SCAN+rVV10; 375 and 425 to 650 °C in optB88-vdW, though it's unlimited at a lower temperature. Only thresholds tell the two apart, so it may still rise in step with the dose. Near or below the simulated amounts of Si*, DFT's layers rebuild the face or react, so their saturation is unsure, and a real face may go on reacting. Whether rev-vdW-DF2 has a window rests on which adsorbates are assumed to crowd each other.", "rev-vdW-DF2": {"°C": [100, 150, 200, 250, 300, 350, 400], "Pt in a cycle": [0, 0, 0.095, 0.75, 1.2, 1.8, 1.9], "Si in a cycle": [0, 0, 0.095, 0.74, 1.2, 1.8, 1.9], "Pt from the precursor alone": [0, 0, 0, 0.24, 0.89, 1.5, 1.6], "still_changing_in_the_last_cycle": "600 to 650 °C", "at_200_°C_where_the_cycles_give_no_growth": {"left_on_each_nm2": {"Si*": 6.2, "H*": 5.0, "Cl*": 2.5, "Pt(PF3)*": 1.6}, "most_limiting_step": "Pt(PF3)* → Pt* + PF3*, in the dose and purge of SiH3Cl. Its barrier on the bare face is 1.55 eV. Made ten times faster both ways, it raises the growth a few cycles later from 0.095 to 0.44, the most of 13 tried that pile up no residue. Over the last 20 of 200 more cycles the mean growth is 0.21 with that haste, and 0.095 without. It makes a bare adatom, which real growth may not need."}}, "r²SCAN+rVV10": {"°C": [100, 150, 200, 250, 300, 350, 400], "Pt in a cycle": [0, 0, 0, 0.0067, 0.23, 2.4, 5.0], "Si in a cycle": [0, 0, 0, 0.0067, 0.23, 2.4, 5.0], "Pt from the precursor alone": [0, 0, 0, 0, 0.078, 1.1, 4.9], "still_changing_in_the_last_cycle": "475 to 650 °C", "at_275_°C_where_the_cycles_give_no_growth": {"left_on_each_nm2": {"Si*": 16, "H*": 5.0, "Pt(PF3)*": 4.5}, "most_limiting_step": "Pt(PF3)* → Pt* + PF3*, in the dose and purge of SiH3Cl. Its barrier on the bare face is 1.87 eV. Made ten times faster both ways, it raises the growth a few cycles later from 0.044 to 0.4, the most of 15 tried that pile up no residue. Over the last 20 of 200 more cycles the mean growth is 0.26 with that haste, and 0.044 without. It makes a bare adatom, which real growth may not need."}}, "optB88-vdW": {"°C": [100, 150, 200, 250, 300, 350, 400], "Pt in a cycle": [0, 0.019, 0.17, 2.4, 6.2, 18, 22], "Si in a cycle": [0, 0.019, 0.0079, 0.061, 0.23, 0.68, 2.0], "Pt from the precursor alone": [0, 0.0061, 0.058, 1.2, 5.9, 9.6, 0.043], "the same if its residues can form solids": [0, 0.0061, 0.058, 1.2, 5.9, 16, 0.033], "atoms a nm² in a cycle with longer doses of Pt(PF3)4": {"375 °C, where a longer dose's amounts are still changing": {"times as long": [1, 10, 100], "Pt": [25, 17, 8.3], "Si": [1.2, 1.2, 1.6]}, "400 °C, where a longer dose's amounts are still changing": {"times as long": [1, 10, 100], "Pt": [22, 80, 4.7], "Si": [2.0, 2.0, 2.8]}}, "still_changing_in_the_last_cycle": "375 to 450 and 500 to 650 °C", "earlier_cycles_that_did_grow_where_the_last_doesn't,_if_ten_or_more": {"175 °C": 66}, "where_the_layer_swings_from_cycle_to_cycle_so_that_the_last_ones'_mean_is_given": "475 °C", "at_175_°C_where_the_cycles_give_no_growth": {"left_on_each_nm2": {"Pt*": 5.6, "Cl*": 5.1, "H*": 5.1, "Pt(PF3)*": 4.4}, "most_limiting_step": "Pt(PF3)* → Pt* + PF3*, in the dose and purge of SiH3Cl. Its barrier on the bare face is 1.48 eV. Made ten times faster both ways, it raises the growth a few cycles later from 0.0048 to 0.25, the most of 18 tried that pile up no residue. Over the last 20 of 200 more cycles the mean growth is 0.21 with that haste, and 0.024 without. It makes a bare adatom, which real growth may not need."}}, "RPBE": {"°C": [100, 150, 200, 250, 300, 350, 400], "Pt in a cycle": [0, 0, 0, 0, 0, 0, 0], "Si in a cycle": [0, 0, 0, 0, 0, 0, 0], "Pt from the precursor alone": [0, 0, 0, 0, 0, 0, 0], "at_400_°C_where_the_cycles_give_no_growth": {"left_on_each_nm2": {"Si*": 10}}}, "rev-vdW-DF2, if every adsorbate crowds every other": {"50 to 650 °C": "no growth of PtSi"}, "rev-vdW-DF2, if a metal atom can join or leave the film with one halogen, as at a kink": {"50 to 200 °C": "no growth of PtSi", "225 °C": "self-limited growth", "250 to 425 °C": "unlimited growth", "450 to 475 °C": "unlimited growth; the precursor by itself deposits more if its residues can form Pt5P2", "500 °C": "unlimited growth", "525 °C": "self-limited growth; the precursor by itself deposits more if its residues can form Pt5P2", "550 to 650 °C": "self-limited growth"}}, "one_simulated_cycle": {"about": "Cycle 100 of rev-vdW-DF2's simulation at 225 °C, on each nm². Only the largest amounts are given.", "doses": [{"dose": "Pt(PF3)4", "gases_given_off_less_taken_up": {"PF3(g)": 1.1, "Pt(PF3)4(g)": -0.34, "H2(g)": 0.038, "SiCl2(g)": 0.013}, "left_after_its_purge": {"H*": 4.9, "Si*": 4.1, "Cl*": 3.0, "Pt(PF3)*": 1.0}, "change_in_solids": {"PtSi(s)": 0.11}}, {"dose": "SiH3Cl", "gases_given_off_less_taken_up": {"H2(g)": 1.0, "SiH3Cl(g)": -0.7, "SiCl2(g)": 0.34, "PF3(g)": 0.22}, "left_after_its_purge": {"H*": 5.0, "Si*": 4.1, "Cl*": 3.0, "Pt(PF3)*": 0.78, "SiCl*": 0.086}, "change_in_solids": {"PtSi(s)": 0.23}}], "atoms_still_piling_up_in_each_cycle": {"Si": 0.0069}}}